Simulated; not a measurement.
{"formula": "ZnTa2O6", "space_group": "P4_2/mnm", "property": "point defect", "of": {"defect": "Zn on Ta's site"}, "method": {"name": "HSE06 supercell at one k-point, with the atoms held where r²SCAN left them after a search in PBEsol, and corrected for its size", "program": "VASP 6.6.1, with our DFT code for the band gap and the permittivities, and pydefect 0.10.1 for the correction", "known_error": "This sort of defect wasn't checked systematically, but donors' levels deeper than 0.1 eV were 0.3 eV from measured ones on average, and anion vacancies' 0.5 eV."}, "notes": ["Charges from +1 to −3 were calculated, in a supercell of 72 atoms whose images lie 9.5 Å apart. There, at one mean-value k-point, away from Γ, VASP relaxed 14 defect structures with PBEsol, and then, with r²SCAN, the best at each charge that the defect held. A relaxation stops, often at its first step in the second functional, once it is predicted to gain under 4 meV more in the first or 8 meV in the second, and that gain is counted. One that runs out of steps may have up to 50 meV left. The size correction (after Kumagai and Oba) uses a static permittivity of 38 to 40 by axis.", "Only the nearest neighbours are listed, so longer bonds may be left out.", "In such a compound of Ta, HSE06's gap may be too wide as well as too narrow, and the levels' depths err with it.", "The remaining notes are on the crystal's structure and ground state.", "In a wide-gap oxide of Ti, V, Nb, Ta, Mo or W, the gap in r²SCAN is typically 0 to 15% below the measured edge of absorption, by our tests."], "caution": "Some of these results are doubtful; see the notes after them.", "structure": {"cell": {"a": 4.739, "c": 9.188}, "sites": [["Zn", "2a", 0, 0, 0], ["Ta", "4e", 0, 0, 0.332], ["O", "4f", 0.3109, 0.3109, 0], ["O", "8j", 0.2957, 0.2957, 0.323]], "relaxed_in": "r²SCAN", "starting_structure": "a calculated one from the Materials Cloud three-dimensional crystals database, as copied in the data set Massive Atomic Diversity"}, "values": {"host_band_gap_eV": 4.47, "stable_charges": null, "transition_levels": [{"charges": "0/-3", "above_valence_band_eV": null, "below_conduction_band_eV": null}]}, "ground_state": {"method": "r²SCAN", "program": "our DFT code", "energy_above_hull_meV_per_atom": 7, "magnetic_order": "none"}, "notes_on_the_results": {"notes": ["VASP then ran HSE06 on four of the defect's structures and on the perfect cell, with the atoms held. Those are the states that were stable in r²SCAN or might become so, and the hybrid hasn't tested any other charge. The valence-band top is the perfect cell's highest level, moved by r²SCAN's step from its k-point to the true top, and the gap of 4.5 eV is HSE06's by our DFT code. These values leave out spin–orbit coupling, which narrows the ground state's gap by 0.02 eV.", "The study in r²SCAN has these doubts. The closed shell at a charge of −1 came out unstable beside a stable open one, from whose structure it wasn't started. So a lower form or spin of it may have been missed, and its energy and levels aren't settled. The hybrid ran only on its structures, so a level beside a charge of −1 isn't settled here either.", "As the Fermi level rises through the gap, the defect's charge seems to go from 0 to −3. (0/−3) isn't settled, and came out 0.99 eV above the valence-band top and 3.48 eV below the conduction-band bottom. It takes more than one electron at once (negative U), and there the charge −1 lies 0.11 eV higher and −2 lies 0.56 eV higher. No positive state was found to be stable in the gap.", "Counting from the valence-band top, the study from r²SCAN's energies, in the same gap, has (0/−3) at 0.92 eV. Not all of that study's levels are settled.", "At a charge of −3, it has 6 O at 2.03 to 2.17 Å, where Ta had 6 O at 1.99 Å. At a charge of 0, with one unpaired electron and 80% of the atoms' spin on two O, it has 5 O at 1.89 to 2.23 Å, where Ta had 6 O at 1.99 Å (of which 1 O is now 2.34 Å away), and lies 0.4 Å off the site, and one O atom has moved 1.1 Å off its site.", "At a charge of 0, HSE06 leaves a force of 1.8 eV/Å, net of any in the perfect cell, on an atom, so that state might gain up to some tenths of an eV by relaxing.", "At a charge of +1, r²SCAN's own state would be stable. It is left out, since this method can't put a further hole's energy on the same footing as the trapped first one's, so the defect may well turn positive.", "The remaining notes are on the crystal's structure and ground state.", "The crystal lies 7 meV per atom above another structure of this formula, a measured one (COD 2002311) in space group Pbcn."]}, "run_times": {"this_property": ["Our DFT code, r²SCAN single point (18 atoms, 75 k-points): 10 s on 4 vCPUs (AMD EPYC).", "Our DFT code, HSE06 single point with band energies (18 atoms, 32 k-points, bands at 1 k-point): 25 s on 16 vCPUs (AMD EPYC).", "Our DFT code, r²SCAN single point with band energies (18 atoms, 108 k-points, bands at 4 k-points): 9 s on 4 vCPUs (AMD EPYC).", "Our DFT code, r²SCAN DFPT Γ-point phonons, permittivity and Born charges with their ground state (18 atoms, 75 k-points, further k-points of its own for the field's response): 22 s on 16 vCPUs (AMD EPYC).", "pydefect, finite-size charge corrections, 26 runs: 2 to 6 s each on 4 vCPUs, summing to 77 s.", "Its runs, timed or not, include those on the perfect crystal, and the semilocal search for the defect's structures."]}}